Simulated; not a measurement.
{"material": "Na(110) on BaO(001) (rock salt structure)", "family": "metal films on oxides and halides", "design": {"metal": "Na(110)", "substrate": "BaO(001)"}, "interface": "Na(110) on BaO(001) (rock salt structure)", "metal_structure": "bcc", "model": "A clean film on a clean face, at 0 K. It is strained to a common cell with at least six of its atoms to a layer, and never to a smaller one or a multiple of that, even where the two lattices match, so it usually meets the face at many different sites. The work of adhesion is the work to part them, or twice the metal's surface energy if that is less. The contact angle follows from it by the Young–Dupré equation.", "method": "r²SCAN+rVV10 with PAW at 450 eV, in the DFT code. The learned potential PET-MAD searched for the face's reconstruction and the film's placing, and DFT relaxed the lowest that it found, with the ceramic's lower half held and the film's outer layers rigid. There is no dipole correction. Each material's crystal and surface energy, and an insulator's band edges, were calculated once beforehand, and aren't among this design's timed runs.", "check_against_measurements": {"summary": "The work of adhesion was compared with published wetting, mostly read at second hand (Harding 1970, Ogino 1973, Li 1992, Gladkikh 2015, and others). Nearly all is of liquid drops, whose works were divided by 0.78, the median ratio of the liquids' measured tensions to the calculated surface energies. On 46 pairs, changes were 0.73 J/m² off, against 0.84 for predicting none, but changes of substrate alone were no better than predicting none, and Fe, Co and Ni on silica came out about 1 J/m² too low. So the least change is supported only for a change of metal. A single contact angle, fitted to all pairs, does better, at 0.60. Pairs that reacted in the laboratory were left out, though some are allowed here, such as Ti on MgO. The angle was not scored, and the height and the barrier are unchecked. Three pairs that were found later, on Y₂O₃ and BaTiO₃, were missed by 0.4 to 0.6 J/m², and leave those figures nearly as they are. Only 16 of the listed crystals were compared, so the rest are unchecked, as are films of Sb, Bi and compounds.", "properties": {"work of adhesion": {"bar": "missed, with an error in a change of 0.73 J/m² where at most 0.45 was allowed, and 73% of signs right where 80% were needed", "least_change_taken_as_resolved": "0.8 J/m²"}}, "failed": {"a work of adhesion's change between two substrates": "an error in a change of 0.68 J/m², against a bar of 0.45 and 0.60 for predicting no change"}}, "warnings": ["A barrier below about 1 eV may be no barrier at all, since r²SCAN's Fermi level stops near its own conduction edge, which lies up to 0.8 eV below HSE06's."], "caution": "Some of these results are doubtful; see the notes after them.", "work_of_adhesion_J_per_m2": 0.29, "work_to_part_J_per_m2": 0.29, "work_to_part_before_sides_relax_J_per_m2": 0.46, "work_to_part_by_PET_MAD_J_per_m2": 0.22, "contact_angle_degrees": 85, "metal_surface_energy_J_per_m2": 0.26, "ceramic_surface_energy_mean_of_both_faces_J_per_m2": 0.56, "first_layer_above_highest_ceramic_atom_angstrom": 3.22, "first_layer_to_nearest_ceramic_atom": {"Na–Ba": {"least_angstrom": 3.51, "mean_angstrom": 3.88}, "Na–O": {"least_angstrom": 2.39, "mean_angstrom": 3.61}}, "area_angstrom2": 121.8, "film_principal_strains": [0.0386, -0.064], "angle_as_laid_between_film_shortest_in_plane_bond_and_face_shortest_repeat_degrees": 26.6, "k_mesh": [3, 2, 1], "electron_barrier_with_HSE06_edges_eV": 0.94, "ceramic_HSE06_gap_on_its_mesh_eV": 3.27, "barrier_range_over_the_middle_atoms_eV": 0.66, "barrier_definition": "The bulk's HSE06 conduction edge, lined up on the electrostatic potential at the slab's middle atoms, less the slab's r²SCAN+rVV10 Fermi level. The range is the span of those atoms' line-ups. That span is between single sites of a thin, relaxed slab, and isn't the mean's error. In 101 test designs the innermost atoms alone moved the mean by at most about 0.25 eV.", "bulk_HSE06_and_r2SCAN_edges_seconds_on_16_CPUs": 16, "structure_relaxed_by_PET_MAD": {"cell_angstrom": [[3.902, 7.803, 0.0], [-11.705, 7.803, 0.0], [0.0, 0.0, 28.823]], "elements": ["Ba", "Ba", "Ba", "Ba", "Ba", "Ba", "Ba", "Ba", "O", "O", "O", "O", "O", "O", "O", "O", "Ba", "Ba", "Ba", "Ba", "Ba", "Ba", "Ba", "Ba", "O", "O", "O", "O", "O", "O", "O", "O", "Ba", "Ba", "Ba", "Ba", "Ba", "Ba", "Ba", "Ba", "O", "O", "O", "O", "O", "O", "O", "O", "Na", "Na", "Na", "Na", "Na", "Na", "Na", "Na", "Na", "Na", "Na", "Na", "Na", "Na", "Na", "Na", "Na", "Na", "Na", "Na", "Na", "Na", "Na", "Na", "Na", "Na", "Na", "Na", "Na", "Na", "Na", "Na", "Na", "Na", "Na", "Na", "Na", "Na", "Na", "Na"], "positions_angstrom": [[-5.854, 9.75, 5.5], [-5.854, 13.652, 5.5], [-1.952, 5.848, 5.5], [-1.952, 9.75, 5.5], [-5.854, 5.848, 5.5], [-9.756, 9.75, 5.5], [1.949, 5.848, 5.5], [-1.952, 1.947, 5.5], [-7.83, 11.689, 5.596], [3.875, 7.787, 5.596], [-3.928, 7.787, 5.596], [-3.928, 11.689, 5.596], [-7.83, 7.787, 5.596], [-0.027, 3.886, 5.596], [-0.027, 7.787, 5.596], [-3.928, 3.886, 5.596], [-7.803, 7.803, 8.231], [-7.803, 11.705, 8.231], [-3.902, 3.902, 8.231], [-3.902, 7.803, 8.231], [-3.902, 11.705, 8.231], [0.0, 0.0, 8.231], [0.0, 3.902, 8.231], [0.0, 7.803, 8.231], [-5.852, 9.754, 8.231], [-5.852, 13.656, 8.231], [-1.951, 5.852, 8.231], [-1.951, 9.754, 8.231], [-5.852, 5.852, 8.231], [-9.754, 9.754, 8.231], [1.951, 5.852, 8.231], [-1.951, 1.951, 8.231], [-5.825, 9.708, 11.036], [-5.873, 13.692, 10.946], [-1.971, 5.894, 11.016], [-1.946, 9.702, 10.992], [-5.85, 5.897, 10.977], [-9.703, 9.694, 10.964], [1.907, 5.902, 10.977], [-1.931, 1.895, 10.933], [-7.826, 11.739, 11.125], [-11.711, 7.793, 10.854], [-3.911, 7.793, 10.856], [-3.912, 11.736, 11.1], [-7.796, 7.808, 10.864], [0.028, 3.858, 11.099], [-0.018, 7.794, 10.856], [-3.874, 3.87, 11.107], [-5.407, 23.672, 14.639], [-8.601, 21.972, 14.82], [-11.514, 19.27, 13.498], [-10.193, 24.856, 14.939], [-12.591, 22.202, 14.805], [-11.694, 27.598, 13.499], [-14.05, 25.205, 14.975], [-17.067, 23.309, 14.614], [-15.737, 27.64, 13.509], [-7.65, 19.152, 13.46], [-7.435, 15.698, 17.586], [-6.185, 21.114, 17.207], [-9.042, 18.841, 16.956], [-7.752, 24.322, 17.507], [-10.58, 21.919, 17.627], [-13.303, 19.626, 17.165], [-12.129, 25.073, 17.723], [-14.934, 22.669, 17.511], [-13.707, 28.191, 16.988], [-16.527, 25.861, 17.31], [-5.695, 23.867, 20.347], [-8.426, 21.526, 20.347], [-11.157, 19.185, 20.347], [-9.987, 24.648, 20.347], [-12.718, 22.306, 20.347], [-11.548, 27.769, 20.347], [-14.279, 25.428, 20.347], [-17.01, 23.087, 20.347], [-15.839, 28.549, 20.347], [-6.866, 18.405, 20.347], [-7.451, 15.674, 23.323], [-6.28, 21.136, 23.323], [-9.012, 18.795, 23.323], [-7.841, 24.257, 23.323], [-10.572, 21.916, 23.323], [-13.303, 19.575, 23.323], [-12.133, 25.038, 23.323], [-14.864, 22.697, 23.323], [-13.694, 28.159, 23.323], [-16.425, 25.818, 23.323]]}, "structure_relaxed_by_DFT": {"cell_angstrom": [[3.902, 7.803, 0.0], [-11.705, 7.803, 0.0], [0.0, 0.0, 28.823]], "elements": ["Ba", "Ba", "Ba", "Ba", "Ba", "Ba", "Ba", "Ba", "O", "O", "O", "O", "O", "O", "O", "O", "Ba", "Ba", "Ba", "Ba", "Ba", "Ba", "Ba", "Ba", "O", "O", "O", "O", "O", "O", "O", "O", "Ba", "Ba", "Ba", "Ba", "Ba", "Ba", "Ba", "Ba", "O", "O", "O", "O", "O", "O", "O", "O", "Na", "Na", "Na", "Na", "Na", "Na", "Na", "Na", "Na", "Na", "Na", "Na", "Na", "Na", "Na", "Na", "Na", "Na", "Na", "Na", "Na", "Na", "Na", "Na", "Na", "Na", "Na", "Na", "Na", "Na", "Na", "Na", "Na", "Na", "Na", "Na", "Na", "Na", "Na", "Na"], "positions_angstrom": [[-5.854, 9.75, 5.5], [-5.854, 13.652, 5.5], [-1.952, 5.848, 5.5], [-1.952, 9.75, 5.5], [-5.854, 5.848, 5.5], [-9.756, 9.75, 5.5], [1.949, 5.848, 5.5], [-1.952, 1.947, 5.5], [-7.83, 11.689, 5.596], [3.875, 7.787, 5.596], [-3.928, 7.787, 5.596], [-3.928, 11.689, 5.596], [-7.83, 7.787, 5.596], [-0.027, 3.886, 5.596], [-0.027, 7.787, 5.596], [-3.928, 3.886, 5.596], [-7.803, 7.803, 8.231], [-7.803, 11.705, 8.231], [-3.902, 3.902, 8.231], [-3.902, 7.803, 8.231], [-3.902, 11.705, 8.231], [0.0, 0.0, 8.231], [0.0, 3.902, 8.231], [0.0, 7.803, 8.231], [-5.852, 9.754, 8.231], [-5.852, 13.656, 8.231], [-1.951, 5.852, 8.231], [-1.951, 9.754, 8.231], [-5.852, 5.852, 8.231], [-9.754, 9.754, 8.231], [1.951, 5.852, 8.231], [-1.951, 1.951, 8.231], [-5.839, 9.701, 11.025], [-5.872, 13.699, 10.947], [-1.969, 5.9, 11.008], [-1.954, 9.697, 10.99], [-5.851, 5.9, 10.973], [-9.724, 9.692, 10.971], [1.914, 5.9, 10.965], [-1.946, 1.891, 10.932], [-7.838, 11.75, 11.066], [-11.719, 7.794, 10.805], [-3.911, 7.796, 10.795], [-3.912, 11.747, 11.044], [-7.794, 7.803, 10.801], [0.028, 3.837, 11.047], [-0.036, 7.786, 10.789], [-3.871, 3.855, 11.056], [-5.269, 23.613, 14.633], [-8.573, 22.047, 14.846], [-11.539, 19.268, 13.476], [-10.256, 24.88, 15.018], [-12.581, 22.205, 14.863], [-11.71, 27.558, 13.456], [-14.045, 25.167, 15.059], [-17.086, 23.31, 14.661], [-15.71, 27.593, 13.47], [-7.667, 19.197, 13.423], [-7.45, 15.709, 17.646], [-6.17, 21.116, 17.207], [-9.051, 18.857, 16.89], [-7.727, 24.31, 17.514], [-10.556, 21.946, 17.66], [-13.306, 19.626, 17.215], [-12.143, 25.081, 17.79], [-14.934, 22.691, 17.558], [-13.723, 28.2, 16.919], [-16.583, 25.857, 17.286], [-5.695, 23.869, 20.359], [-8.426, 21.528, 20.359], [-11.157, 19.187, 20.359], [-9.987, 24.65, 20.359], [-12.718, 22.309, 20.359], [-11.547, 27.771, 20.359], [-14.278, 25.43, 20.359], [-17.01, 23.089, 20.359], [-15.839, 28.551, 20.359], [-6.865, 18.407, 20.359], [-7.451, 15.676, 23.336], [-6.28, 21.138, 23.336], [-9.011, 18.797, 23.336], [-7.841, 24.26, 23.336], [-10.572, 21.919, 23.336], [-13.303, 19.578, 23.336], [-12.132, 25.04, 23.336], [-14.864, 22.699, 23.336], [-13.693, 28.161, 23.336], [-16.424, 25.82, 23.336]]}, "notes_on_the_results": {"warnings": ["The first layer's atoms have moved sideways against one another by 0.6 Å in rms, so that layer has turned or rearranged under the rest of the film, and the results are for that structure. In PET-MAD this placing takes 0.22 J/m² to part, against a median of 0.30 for all 16."]}, "run_times": ["search of a film's placings with PET-MAD (88 atoms): 53 s on 16 vCPUs (Intel Xeon).", "r²SCAN+rVV10 relaxation of a slab, 5 runs (40 to 88 atoms): 18 to 200 s each on 16 vCPUs (AMD EPYC, Intel Xeon).", "r²SCAN+rVV10 levels of a slab (88 atoms): 38 s on 16 vCPUs (AMD EPYC)."]}